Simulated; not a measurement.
{"formula": "YO(OH)", "space_group": "P2_1/m", "property": "elastic stiffness", "method": {"name": "r²SCAN, from the stresses under strains of about 1% with the atoms relaxed, at 0 K", "program": "dft", "known_error": "In our tests of r²SCAN on semiconductors and insulators without moments, the bulk modulus was typically 6% from the measured one (167 crystals), and the shear modulus 4%, mostly too high (57)."}, "notes": ["The constants are the independent ones, in Voigt's notation, with x along a and y in the plane of a and b.", "The first three moduli are a polycrystal's, as Hill's means of Reuss's and Voigt's bounds, and they give the sound speeds and the Debye temperature. The hydrostatic bulk modulus is a single crystal's, in the limit of zero pressure. The minimum conductivity is Cahill's estimate of what vibrations alone would carry in the same solid fully disordered, at high temperature, and isn't the crystal's.", "An elastically stable crystal can still have unstable vibrations.", "The remaining notes are on the crystal's structure and ground state.", "The gap in r²SCAN is typically 20 to 30% too narrow, by our tests."], "caution": "The crystal's structure or ground state is in some doubt; see the notes after the results.", "values": {"bulk_modulus_GPa": 116, "shear_modulus_GPa": 60.4, "young_modulus_GPa": 154, "poisson_ratio": 0.28, "elastically_stable": true, "elastic_constants_GPa": {"C11": 193, "C12": 79.2, "C13": 87.4, "C22": 192, "C23": 59.3, "C33": 210, "C44": 46.4, "C55": 57.9, "C66": 86.0, "C15": 6.2, "C25": 10.0, "C35": -9.8, "C46": 11.9}, "density_g_per_cm3": 4.58, "hydrostatic_bulk_modulus_GPa": 116, "bulk_modulus_bounds_GPa": [116, 116], "shear_modulus_bounds_GPa": [58.2, 62.7], "universal_anisotropy_index": 0.39, "bulk_over_shear_modulus": 1.92, "young_moduli_along_x_y_z_GPa": [139, 155, 164], "linear_compressibilities_along_x_y_z_per_TPa": [2.61, 3.32, 2.71], "longitudinal_sound_speed_km_per_s": 6.55, "transverse_sound_speed_km_per_s": 3.63, "mean_sound_speed_km_per_s": 4.04, "debye_temperature_K": 541, "minimum_lattice_thermal_conductivity_W_per_m_K": 1.5}, "structure": {"cell": {"a": 4.302, "b": 3.639, "c": 5.965, "beta": 108.96}, "sites": [["Y", "2e", 0.1681, 0.25, 0.3111], ["O", "2e", 0.734, 0.25, 0.4493], ["O", "2e", 0.7497, 0.25, 0.9381], ["H", "2e", 0.5198, 0.25, 0.9219]], "relaxed_in": "r²SCAN", "starting_structure": "a calculated one from the Materials Project"}, "ground_state": {"method": "r²SCAN", "program": "dft", "energy_above_hull_meV_per_atom": 0, "magnetic_order": "none"}, "notes_on_the_results": {"notes": ["The remaining notes are on the crystal's structure and ground state.", "Learned potentials relaxed some other structures of this formula and put them higher, and DFT didn't calculate them, so one may still be lower."]}, "run_times": {"this_property": ["r²SCAN relaxation in a fixed cell for the elastic constants, 9 runs (8 atoms, 210 k-points): from 5 s (3 steps) to 11 s (5 steps) on 16 vCPUs (AMD EPYC), summing to 76 s."]}}